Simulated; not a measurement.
{"formula": "SrNiGe3", "space_group": "I4mm", "property": "dilute substitutional solute", "of": {"solute": "B", "on_the_site_of": "Ge"}, "method": {"name": "r²SCAN supercell, relaxed in a fixed cell and corrected for its strain", "program": "dft", "known_error": "In pure non-magnetic metals, plain r²SCAN missed 22 measured heats of solution by 0.13 eV on average and up to 0.5, 32 changes of volume by 0.6 Å³ and up to 3.8, with transition metals' the worst, and 18 bindings with a vacancy by 0.07 eV and up to 0.2, and all three heats at saturation were 0.3 to 0.7 eV too high; no compound was checked."}, "notes": ["One atom of B took the place of one of Ge in a supercell of 50 atoms that repeats every 9.8 Å, and the atoms were relaxed in the fixed cell. Each of two unlike sites was calculated.", "An element's sites are numbered in the order in which the structure lists them."], "caution": "Some of these results are doubtful; see the notes after them.", "values": {"replaces": "Ge", "site": ["Ge", "2a", 0, 0, 0.586], "heat_of_solution_from_its_element_eV": 1.71, "chemical_potential_of_the_replaced_atom_for_that_heat_from_its_element_eV": -0.12, "heat_of_solution_at_saturation_eV": 2.07, "change_of_volume_Å3_per_solute_atom": -13.1}, "structure": {"cell": {"a": 4.364, "c": 9.976}, "sites": [["Sr", "2a", 0, 0, 0], ["Ni", "2a", 0, 0, 0.3484], ["Ge", "2a", 0, 0, 0.586], ["Ge", "4b", 0, 0.5, 0.249]], "relaxed_in": "r²SCAN", "starting_structure": "a calculated one from the Open Quantum Materials Database"}, "ground_state": {"method": "r²SCAN", "program": "dft", "energy_above_hull_meV_per_atom": 0, "magnetic_order": "none"}, "notes_on_the_results": {"notes": ["Its heat of solution on Ge1 is 1.71 eV, counted from α-rhombohedral B (space group R-3m). That is for the growth of the host that favours the solute most, with a chemical potential, counted from the element at 0 K, of −0.12 eV for Ge, in equilibrium with solid SrNiGe₂ from the Materials Project. The heat would be 1.86 eV on Ge2. At saturation the heat on Ge1 is 2.07 eV, with chemical potentials, counted from the elements at 0 K, of −0.36 eV for B and −0.12 eV for Ge, in equilibrium with solid SrB₆ from the Materials Project, solid SrNiGe₂ from the Materials Project and solid SrNi₂Ge₂ from the Materials Project. The higher the heat at saturation, the less dissolves there. The other elements' sites weren't calculated, and may be cheaper.", "With the B on Ge1, relaxing moves the nearest atoms: 1 Ni by 0.24 Å inwards; 4 Ge by 0.19 Å inwards on average. The B ends 0.08 Å off the site, and as nearest neighbours has 1 Ni at 2.08 Å and 4 Ge at 2.47 to 2.65 Å. By the cell's stress and the host's bulk modulus, each atom of B would shrink the crystal by 13.1 Å³, or 69% of a mean atom's volume. For the fixed cell's strain, 0.03 eV has been taken off its energy there. For a large misfit, larger cells changed the heats by up to 0.2 eV in our three tests, and may change them by more. This state has no moments, and no run started with one on the solute.", "On Ge2 the B would change the volume by −5.3 Å³, ends 0.67 Å off the site, and has 2 Ni at 1.91 Å.", "No site between the atoms was calculated, and B usually prefers one in a metal. Each cell was relaxed again after the B had been pushed 0.3 Å off its place, so that no symmetry could hold it. That gained no more than 0.02 eV. A lower form may still have been missed. Zero-point motion and the entropy of vibrations are left out."]}, "run_times": {"this_property": ["Choice of a supercell: 3 s on 16 vCPUs (AMD EPYC).", "r²SCAN single point, 7 runs: from 16 s (5 atoms, 1,500 k-points) to 3.2 min (50 atoms, 150 k-points) on 16 vCPUs (AMD EPYC), summing to 9.4 min.", "r²SCAN relaxation in a fixed cell, 6 runs (50 atoms, 18 k-points): from 51 s (4 steps) to 90 s (8 steps) on 16 vCPUs (AMD EPYC), summing to 7.0 min.", "Together these used 4.4 vCPU-hours.", "Its runs, timed or not, include those on the perfect crystal, but not any shared ones behind its elements' energies and its competing phases."]}}